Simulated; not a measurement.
{"formula": "La2Mg4IrAu", "space_group": "Amm2", "property": "electric field gradients and quadrupole couplings", "method": {"name": "r²SCAN", "program": "dft", "known_error": "These runs use's own PAW data, which differ from the ground state's."}, "notes": ["The gradients are for atoms at rest. Vzz is the tensor's principal value of largest size. A coupling is the size of eQVzz/h, for the isotope's tabulated quadrupole moment Q (Stone, IAEA, INDC(NDS)-0833, 2021). A site's number counts its element's sites in the structure's order.", "Spin–orbit coupling is left out, which can move the gradients at and beside Ir and Au. In our tests it moved some heavy elements' by next to nothing, and Bi's in Bi₂Se₃ by over half."], "caution": "Some of these results are doubtful; see the notes after them.", "values": {"sites": {"La1": {"Vzz_1e21_V_per_m2": 6.51, "asymmetry": 0.48, "isotope": "139La", "quadrupole_coupling_size_MHz": 32.4, "highest_NQR_line_MHz": 6.78}, "La2": {"Vzz_1e21_V_per_m2": 7.55, "asymmetry": 0.46, "isotope": "139La", "quadrupole_coupling_size_MHz": 37.6, "highest_NQR_line_MHz": 7.89}, "Mg1": {"Vzz_1e21_V_per_m2": 1.02, "asymmetry": 0.09, "isotope": "25Mg", "quadrupole_coupling_size_MHz": 4.9, "highest_NQR_line_MHz": 1.47}, "Mg2": {"Vzz_1e21_V_per_m2": -1.38, "asymmetry": 0.03, "isotope": "25Mg", "quadrupole_coupling_size_MHz": 6.64, "highest_NQR_line_MHz": 1.99}, "Ir": {"Vzz_1e21_V_per_m2": 30.7, "asymmetry": 0.78, "isotope": "191Ir", "quadrupole_coupling_size_MHz": 606, "highest_NQR_line_MHz": 332}, "Au": {"Vzz_1e21_V_per_m2": 27.0, "asymmetry": 0.6, "Vzz_axis": "along c (towards a neighbouring La)", "isotope": "197Au", "quadrupole_coupling_size_MHz": 357, "highest_NQR_line_MHz": 189}}}, "structure": {"cell": {"a": 8.351, "b": 4.359, "c": 10.451}, "sites": [["La", "2a", 0, 0, 0], ["La", "2b", 0.5, 0, 0.1192], ["Mg", "4c", 0.188, 0, 0.7158], ["Mg", "4c", 0.2963, 0, 0.4039], ["Ir", "2a", 0, 0, 0.2801], ["Au", "2b", 0.5, 0, 0.8314]], "relaxed_in": "r²SCAN", "starting_structure": "a calculated one from the Open Quantum Materials Database"}, "ground_state": {"method": "r²SCAN", "program": "dft", "energy_above_hull_meV_per_atom": 1, "magnetic_order": "none"}, "notes_on_the_results": {"notes": ["By Löwdin's projections in the DFT code, Au's d orbitals hold 9.69 electrons, and dxy + dx²−y² − (dxz + dyz)/2 − dz² is +0.05, with z along the axis of Vzz. These counts move charge from anions to cations, so they compare only between sites with like neighbours, and to about 0.03 electron. A positive imbalance makes Vzz more positive, but uneven p orbitals, which aren't counted, often outweigh it.", "The gradient at Au is less sure than the known error says. Those of linear gold(I) were 11 to 38% too small, and those of square-planar gold(III) up to 1.9 mm/s off, most of all where the measured one is near zero.", "The gradient at Ir is less sure than the known error says.", "At La1, La2, Mg1, Mg2 and Ir, a coarser mesh of k-points may change the gradient by up to a quarter, or by 0.04 × 10²¹ V/m² where it is small."]}, "run_times": {"this_property": ["r²SCAN single point with electric field gradients (8 atoms, 2,160 k-points): 2.0 min on 4 vCPUs (Intel Xeon).", "r²SCAN single point with electric field gradients on a coarser k-mesh as a check (8 atoms, 1,024 k-points): 1.9 min on 4 vCPUs (Intel Xeon).", "r²SCAN single point (8 atoms, 480 k-points): 40 s on 4 vCPUs (AMD EPYC).", "Together these used 18 vCPU-minutes."]}}